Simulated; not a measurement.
{"formula": "Al4V2O9", "space_group": "P-3c1", "property": "effective masses", "method": {"name": "r²SCAN+U without spin–orbit coupling or phonons, as the bare bands' conductivity masses, averaged over each edge's carriers at 300 K", "program": "The DFT code and BoltzTraP2 26.3.1"}, "notes": ["A carrier's mass is the harmonic mean over directions.", "The distance to the next band is the least at one k-point, among the states within 0.1 eV of the edge.", "The masses are averaged over magnetic domains.", "The moments are held in their order, which a real crystal may have lost at 300 K. Another order, even of nearly the same energy, can halve or double a heavy mass.", "These masses can depend strongly on the U, and with the same U two codes differed by a quarter in one of our tests. Real carriers in such a crystal may hop as small polarons, which are left out.", "The remaining notes are on the crystal's structure and ground state.", "In our tests on oxides, the gap in r²SCAN with a U missed measured ones by 0.5 eV on average, and was about as often too wide as too narrow.", "r²SCAN+U can choose the wrong magnetic order, or give one to a crystal that really has none."], "caution": "Some of these results are doubtful; see the notes after them.", "values": {"electron_mass_mₑ": 5.9, "electron_masses_by_direction_mₑ": {"in the ab plane": 18, "along c": 2.5}, "electron_density_of_states_mass_mₑ": 6.2, "effective_density_of_conduction_states_at_300_K_per_cm3": 3.9e+20, "distance_to_the_next_conduction_band_of_its_spin_eV": 0.0, "hole_mass_mₑ": 5.4, "hole_masses_by_direction_mₑ": {"in the ab plane": 4.6, "along c": 8.1}, "hole_density_of_states_mass_mₑ": 6.9, "effective_density_of_valence_states_at_300_K_per_cm3": 4.5e+20, "distance_to_the_next_valence_band_of_its_spin_eV": 0.0}, "structure": {"cell": {"a": 4.873, "c": 13.247}, "sites": [["Al", "4d", "1/3", "2/3", 0.018], ["Al", "4d", "1/3", "2/3", 0.3158], ["V", "4c", 0, 0, 0.1458], ["O", "6f", 0.3191, 0, 0.25], ["O", "12g", 0.027, 0.3766, 0.9185]], "relaxed_in": "r²SCAN+U (U = 1 eV on V)", "starting_structure": "a calculated one from the Alexandria database"}, "ground_state": {"method": "r²SCAN+U", "program": "dft", "energy_above_hull_meV_per_atom": 36, "magnetic_order": "antiferromagnetic"}, "notes_on_the_results": {"notes": ["The gap of these bands, 1.12 eV, is well under HSE06's, 2.63, but HSE06 can overstate the gaps of such compounds, so either may be the nearer.", "The magnetic cell is twice as large as the crystal's primitive cell. That folds the bands, so the next band can be the same one, brought from another wavevector."], "on_the_method": {"known_error": "We have no test on magnets or on bands as narrow as its electrons' and holes', whose masses depend strongly on the functional and the U, and whose real carriers often hop as small polarons."}}, "run_times": {"this_property": ["r²SCAN+U single point with band energies, 7 runs (60 atoms, 72 k-points, spin-polarised): from 31 s (bands at 1 k-point) to 4.5 min (bands at 320 k-points) on 16 vCPUs (AMD EPYC), summing to 17 min.", "BoltzTraP2, band interpolation and Boltzmann transport (60 atoms, 20 bands, 536 irreducible k-points): 22 s on 4 vCPUs (AMD EPYC).", "Together these used 4.7 vCPU-hours."]}}